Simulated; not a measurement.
{"formula": "MnZrSe4", "space_group": "P2/m", "property": "Bader charges", "method": {"name": "r²SCAN+rVV10, with Bader's analysis of the density", "program": "our DFT code", "known_error": "In our tests on over 100 crystals, our DFT code's and VASP's mean charges of an element differed by 0.01 e in the median, and by about 0.3 e at most, in perchlorates, where our DFT code's match a calculation with all the electrons."}, "notes": ["Sites are numbered by element in the order of the structure's list, and are given only where an element's atoms differ by 0.05 e or more.", "A Bader charge is not an oxidation state: in a salt it's usually smaller, and in an alloy it also counts how the atoms share the space.", "Our own script averages the atoms' charges, and gives any maximum of the density on a bond between two like atoms of a non-metal or metalloid to those atoms.", "Electrons between the atoms, as in an electride, count as an atom's unless the density has a maximum there.", "The remaining notes are on the crystal's structure and ground state.", "r²SCAN+rVV10 can give a metal moments that are too large, or that the real one lacks, and can choose the wrong order."], "caution": "The crystal's structure or ground state is in some doubt; see the notes after the results.", "structure": {"cell": {"a": 6.282, "b": 3.687, "c": 6.054, "beta": 90.74}, "sites": [["Mn", "1a", 0, 0, 0], ["Zr", "1e", 0.5, 0.5, 0], ["Se", "2m", 0.315, 0, 0.7414], ["Se", "2n", 0.1468, 0.5, 0.2411]], "relaxed_in": "r²SCAN+rVV10", "starting_structure": "a calculated one from the Alexandria database"}, "values": {"mean_charges_e": {"Mn": 1.15, "Zr": 2.02, "Se": -0.79}, "charges_of_unlike_sites_e": {"Se1": -0.87, "Se2": -0.72}, "mean_basin_volumes_Å3": {"Mn": 10.6, "Zr": 13.1, "Se": 29.1}}, "ground_state": {"method": "r²SCAN+rVV10", "program": "our DFT code", "energy_above_hull_meV_per_atom": 79, "magnetic_order": "antiferromagnetic", "kind_of_order_is_decided_in_this_method": false}, "notes_on_the_results": {"notes": ["The remaining notes are on the crystal's structure and ground state.", "The magnetic order is undecided, since the lowest states are too close to rank with confidence.", "The ground state's bands, in r²SCAN+rVV10, touch or overlap only slightly, and that functional can close a real gap."]}, "run_times": {"this_property": ["Our DFT code, r²SCAN+rVV10 single point with Bader charges (12 atoms, 324 k-points, spin-polarised): 43 s on 16 vCPUs (Intel Xeon)."]}}